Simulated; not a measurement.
{"formula": "Zn2TaN3", "space_group": "Cmc2_1", "property": "second-order optical susceptibility", "method": {"name": "r²SCAN perturbation theory to third order, for the electrons at low frequency with the ions held", "program": "The DFT code, with our own scripts for the figures over directions", "known_error": "In our tests on 17 crystals with gaps over 1.5 eV in r²SCAN, a main entry was typically 15% from the one measured with infrared light and at worst 3 times it, in NaNO₂, and small entries were far rougher."}, "notes": ["The response has local fields but no excitons, and keeps r²SCAN's own gap, which is about 2.7 eV on its k-mesh, though a mesh can miss the band edges.", "d is half of χ⁽²⁾, in Voigt's notation with x, y and z along a, b and c. Symmetry, and Kleinman's at low frequency, gives the entries that aren't listed, and all change sign in the inverted crystal.", "A powder's d is Kurtz and Perry's root mean square over orientations, which ignores phase matching. The largest d is a size, without its sign.", "The values leave out spin–orbit coupling.", "The remaining notes are on the crystal's structure and ground state.", "The gap in r²SCAN is typically 20 to 30% too narrow, by our tests."], "structure": {"cell": {"a": 9.797, "b": 5.733, "c": 5.377}, "sites": [["Zn", "8b", 0.172, 0.1617, 0], ["Ta", "4a", 0, 0.3299, 0.4903], ["N", "4a", 0, 0.3462, 0.8588], ["N", "8b", 0.1596, 0.1699, 0.3776]], "relaxed_in": "r²SCAN", "starting_structure": "a calculated one from the Materials Project"}, "values": {"powder_d_pm_per_V": 11.1, "largest_d_with_pump_and_harmonic_polarised_alike_pm_per_V": 22.8, "light_polarised_for_that_d": "along c", "d_pm_per_V": {"d33": 22.8, "d31": -9.75, "d32": -8.54}, "refractive_indices_for_light_polarised": {"along a": 2.554, "along b": 2.493, "along c": 2.518}, "miller_ratio_pm_per_V": 0.072}, "ground_state": {"method": "r²SCAN", "program": "dft", "energy_above_hull_meV_per_atom": 0, "magnetic_order": "none"}, "notes_on_the_results": {"notes": ["Miller's ratio is the powder's d over the cube of the mean linear susceptibility. The run bounds its own numerical error at 0.21 pm/V in an entry of d."]}, "run_times": {"this_property": ["r²SCAN DFPT Raman tensors and χ⁽²⁾ with their ground state (12 atoms, 80 k-points, 6×6×6 k-mesh for the field's response in a reduced basis): 7.7 min on 16 vCPUs (AMD EPYC)."]}}